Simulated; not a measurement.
{"formula": "Ca2NiMnO6", "space_group": "P312", "property": "phonon spectrum", "method": {"name": "harmonic phonons by finite displacements in r²SCAN+U", "program": "The DFT code for the forces and phonopy 4.13 for the interpolation, with our own scripts for the force constants and sums", "known_error": "In our tests of r²SCAN on magnetic insulators, mostly with a U, the highest optical frequency at Γ, without any longitudinal shift, was typically 1% from the measured one and at worst 35% (17 crystals), and the entropy, which lacks the spins' part, up to 22% too low (4)."}, "notes": ["The force constants are from frozen waves at 4 distinct wavevectors, on a superlattice that is at least 9 Å across.", "The LO–TO splitting is from Born charges and ε∞ found by perturbation theory with PBEsol+U, on the crystal as relaxed in PBEsol+U, with a U of 3.9 eV on Mn and 6.2 eV on Ni, so the longitudinal modes and the highest frequency are less sure than the rest.", "On a superlattice under 10 Å across the displacements may be off by 5% or more, since it has few of the long waves on which they rest.", "The sums over the modes are given whether or not the crystal survives to each temperature, and leave out anharmonicity, thermal expansion and the spins' part.", "An instability between the calculated wavevectors could be missed, as could a weak one to a uniform strain.", "The Debye temperature is that of a Debye spectrum with the same mean frequency, and can lie far from the usual one, which rests on the sound waves.", "The dispersion's lines are in the reciprocal axes of the conventional cell, and run from Γ up to the wave that doubles the primitive cell. A point with * is interpolated, which is least sure for the lowest branches, and can make a real mode imaginary. At ζ = 0 the longitudinal modes have their shift for that direction. On a superlattice under 10 Å across, a low mode with * can be off by half or more, as one was in our test of HfVGe.", "The remaining notes are on the crystal's structure and ground state.", "In our tests on oxides, the gap in r²SCAN with a U missed measured ones by 0.5 eV on average, and was about as often too wide as too narrow.", "r²SCAN+U can choose the wrong magnetic order, or give one to a crystal that really has none."], "caution": "The crystal's structure or ground state is in some doubt; see the notes after the results.", "values": {"has_imaginary_modes": false, "highest_frequency_cm-1": 694, "optical_frequencies_at_gamma_cm-1": [82, 202, 238, 238, 251, 251, 262, 289, 289, 339, 359, 359, 414, 414, 449, 469, 469, 494, 494, 507, 563, 563, 573, 611, 611, 636, 683], "frequencies_at_zone_boundary_cm-1": {"M": [43, 90, 163, 165, 171, 190, 200, 241, 261, 271, 297, 301, 326, 372, 380, 408, 412, 454, 468, 483, 490, 497, 509, 555, 556, 585, 617, 637, 683, 688], "A": [132, 132, 159, 159, 178, 182, 235, 235, 261, 266, 266, 280, 351, 355, 403, 403, 432, 432, 489, 489, 500, 500, 553, 553, 593, 593, 599, 639, 656, 694], "L": [132, 135, 148, 151, 199, 201, 225, 227, 251, 253, 264, 273, 346, 355, 410, 411, 430, 435, 490, 493, 504, 508, 560, 575, 588, 599, 606, 612, 632, 645]}, "dispersion_cm-1": {"(ζ, 0, 0)": {"ζ = 0": [0, 0, 0, 82, 202, 238, 239, 251, 262, 288, 289, 322, 339, 359, 359, 414, 414, 449, 469, 471, 494, 497, 507, 563, 563, 573, 611, 636, 683, 683], "ζ = 1/4*": [42, 63, 110, 118, 196, 208, 212, 249, 264, 288, 294, 307, 331, 366, 372, 411, 413, 451, 469, 477, 492, 496, 508, 559, 560, 579, 615, 636, 683, 686], "ζ = 1/2": [43, 90, 163, 165, 171, 190, 200, 241, 261, 271, 297, 301, 326, 372, 380, 408, 412, 454, 468, 483, 490, 497, 509, 555, 556, 585, 617, 637, 683, 688]}, "(ζ, ζ, 0)": {"ζ = 0": [0, 0, 0, 82, 202, 238, 239, 251, 262, 288, 289, 322, 339, 359, 359, 414, 414, 449, 469, 471, 494, 497, 507, 563, 563, 573, 611, 636, 683, 683], "ζ = 1/3*": [42, 126, 140, 158, 173, 190, 226, 236, 243, 282, 291, 303, 321, 373, 381, 408, 411, 454, 473, 481, 486, 500, 510, 554, 559, 563, 636, 659, 660, 687], "ζ = 1/2": [43, 90, 163, 165, 171, 190, 200, 241, 261, 271, 297, 301, 326, 372, 380, 408, 412, 454, 468, 483, 490, 497, 509, 555, 556, 585, 617, 637, 683, 688]}, "(0, 0, ζ)": {"ζ = 0": [0, 0, 0, 87, 202, 238, 238, 251, 251, 263, 289, 289, 339, 359, 359, 414, 414, 469, 469, 489, 494, 494, 563, 563, 573, 611, 611, 620, 655, 683], "ζ = 1/4*": [57, 73, 124, 165, 201, 211, 223, 237, 245, 265, 281, 281, 322, 377, 390, 422, 424, 447, 473, 484, 494, 500, 558, 561, 581, 598, 606, 635, 658, 685], "ζ = 1/2": [132, 132, 159, 159, 178, 182, 235, 235, 261, 266, 266, 280, 351, 355, 403, 403, 432, 432, 489, 489, 500, 500, 553, 553, 593, 593, 599, 639, 656, 694]}}, "density_of_states": {"bin_width_cm-1": 40, "percent_of_modes": [0, 1, 4, 6, 7, 8, 9, 6, 2, 5, 10, 4, 12, 4, 8, 7, 5, 1]}, "mean_frequency_cm-1": 386, "mean_frequency_by_element_cm-1": {"Ca": 219, "Ni": 365, "Mn": 351, "O": 452}, "debye_temperature_of_the_mean_frequency_K": 741, "widest_gap_cm-1": 0, "zero_point_energy_meV_per_atom": 71.9, "vibrational_free_energy_meV_per_atom": {"50 K": 72, "100 K": 71, "200 K": 64, "298 K": 51, "600 K": -26, "1000 K": -182}, "vibrational_entropy_J_per_K_mol_atoms": {"50 K": 0.7, "100 K": 3.2, "200 K": 10.0, "298 K": 16.5, "600 K": 31.2, "1000 K": 43.3}, "isochoric_heat_capacity_J_per_K_mol_atoms": {"50 K": 1.7, "100 K": 6.1, "200 K": 13.9, "298 K": 18.4, "600 K": 23.0, "1000 K": 24.2}, "isochoric_specific_heat_at_298_K_J_per_g_K": 0.636, "mean_on_site_force_constant_N_per_m": {"Ca": 126, "Ni": 577, "Mn": 497, "O": 215}, "rms_displacement_along_one_axis_at_298_K_Å": {"Ca": 0.078, "Ni": 0.063, "Mn": 0.065, "O": 0.083}, "rms_displacement_along_one_axis_at_0_K_Å": {"Ca": 0.047, "Ni": 0.035, "Mn": 0.036, "O": 0.055}, "rms_displacement_by_axis_at_298_K_Å": {"Ca": {"c": 0.083, "perpendicular to c": 0.075}, "Ni": {"c": 0.062, "perpendicular to c": 0.064}, "Mn": {"c": 0.063, "perpendicular to c": 0.066}, "O": {"c": 0.079, "perpendicular to c": 0.085}}}, "structure": {"cell": {"a": 5.423, "c": 4.88}, "sites": [["Ca", "1a", 0, 0, 0], ["Ca", "1d", "1/3", "2/3", 0.5], ["Ni", "1e", "2/3", "1/3", 0], ["Mn", "1f", "2/3", "1/3", 0.5], ["O", "6l", 0.4012, 0.0679, 0.2479]], "relaxed_in": "r²SCAN+U (U = 2.4 eV on Ni and 1.7 eV on Mn)", "starting_structure": "a calculated one from the Alexandria database"}, "ground_state": {"method": "r²SCAN+U", "program": "dft", "energy_above_hull_meV_per_atom": 23, "magnetic_order": "ferromagnetic", "kind_of_order_is_decided_in_this_method": false}, "notes_on_the_results": {"notes": ["The optical frequencies at Γ are without the shift of the longitudinal modes, which takes none above the highest.", "The zone's boundary is listed only where a wave doubles the cell. The softest mode there has 54% of its kinetic energy on O, 23% on Ni and 22% on Mn. O moves furthest.", "The spectrum has no gap wider than 6 cm⁻¹.", "The forces are those of its calculated ferromagnetic order at 0 K.", "The remaining notes are on the crystal's structure and ground state.", "The magnetic order is undecided, since the lowest states are too close to rank with confidence.", "The gap depends on the order: in r²SCAN+U and on the same k-points, another state, with opposed spins and no net moment, has a gap that is 0.05 eV wider."]}, "run_times": {"this_property": ["r²SCAN+U single point (10 atoms, 288 k-points, spin-polarised): 30 s on 4 vCPUs (AMD EPYC).", "r²SCAN+U single point, 51 runs (spin-polarised): from 14 s (10 atoms, 288 k-points) to 54 s (20 atoms, 144 k-points) on 16 vCPUs (AMD EPYC), summing to 27 min.", "PBEsol+U single point, 2 runs (10 atoms, spin-polarised): 10 s (96 k-points) and 20 s (392 k-points) on 4 vCPUs (AMD EPYC).", "PBEsol+U relaxation (10 atoms, 96 k-points, spin-polarised, 5 steps): 15 s on 4 vCPUs (AMD EPYC).", "PBEsol+U single point with band energies, 3 runs (10 atoms, 392 k-points, spin-polarised): from 15 s (bands at 12 k-points) to 33 s (bands at 83 k-points) on 4 vCPUs (AMD EPYC), summing to 66 s.", "PBEsol+U DFPT permittivity and Born charges with their ground state (10 atoms, 150 k-points, further k-points of its own for the field's response, spin-polarised): 24 s on 16 vCPUs (AMD EPYC).", "phonopy, phonon spectrum and thermal properties from given force constants (10 atoms): 3 s on 4 vCPUs (Intel Xeon).", "phonopy, phonon density of states from given force constants (10 atoms): 2 s on 4 vCPUs (Intel Xeon).", "phonopy, phonon dispersion from given force constants (10 atoms): 2 s on 4 vCPUs (Intel Xeon).", "Together these used 7.4 vCPU-hours."]}}